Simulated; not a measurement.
{"formula": "InAsS3", "space_group": "Pnma", "property": "point defect", "of": {"defect": "interstitial H"}, "method": {"name": "HSE06 supercell at one k-point, with the atoms held where r²SCAN+rVV10 left them after a search in PBEsol, and corrected for its size", "program": "VASP 6.6.1, with our DFT code for the band gap and the permittivities, and pydefect 0.10.1 for the correction", "known_error": "Hydrogen's levels were 0.09 eV from measured ones on average in eight semiconductors."}, "notes": ["Charges from +1 to −1 were calculated, in a supercell of 60 atoms whose images lie 9.5 Å apart. There, at one mean-value k-point, away from Γ, VASP relaxed eleven defect structures with PBEsol, and then, with r²SCAN+rVV10, the best at each charge that the defect held. A relaxation stops, often at its first step in the second functional, once it is predicted to gain under 4 meV more in the first or 8 meV in the second, and that gain is counted. One that runs out of steps may have up to 50 meV left. The size correction (after Kumagai and Oba) uses a static permittivity of 12 to 30 by axis.", "Only its likeliest places were calculated, so a lower one may have been missed. Only the nearest neighbours are listed, so longer bonds may be left out.", "The remaining notes are on the crystal's structure and ground state.", "The gap in r²SCAN+rVV10 is typically 20 to 30% too narrow, by our tests."], "caution": "Some of these results are doubtful; see the notes after them.", "structure": {"cell": {"a": 9.501, "b": 3.68, "c": 13.216}, "sites": [["In", "4c", 0.1467, 0.25, 0.0414], ["As", "4c", 0.0479, 0.25, 0.634], ["S", "4c", 0.0011, 0.25, 0.8794], ["S", "4c", 0.1583, 0.25, 0.4807], ["S", "4c", 0.3162, 0.25, 0.2001]], "relaxed_in": "r²SCAN+rVV10", "starting_structure": "a guess, made by putting other elements into another crystal's structure, and relaxing or resizing it with learned potentials"}, "values": {"host_band_gap_eV": 1.66, "stable_charges": [1, -1], "further_charges_may_be_stable": true, "transition_levels": [{"charges": "+1/-1", "above_valence_band_eV": 1.58, "below_conduction_band_eV": 0.08}]}, "ground_state": {"method": "r²SCAN+rVV10", "program": "our DFT code", "energy_above_hull_meV_per_atom": 43, "magnetic_order": "none"}, "notes_on_the_results": {"notes": ["VASP then ran HSE06 on three of the defect's structures and on the perfect cell, with the atoms held. Those are the states that were stable in r²SCAN or might become so, and the hybrid hasn't tested any other charge. The valence-band top is the perfect cell's highest level, moved by r²SCAN's step from its k-point to the true top, and the gap of 1.7 eV is HSE06's by our DFT code.", "As the Fermi level rises through the gap, the defect's charge goes from +1 to −1. (+1/−1) lies 1.58 eV above the valence-band top and 0.08 eV below the conduction-band bottom. It takes more than one electron at once, but there the charge 0 lies 0.06 eV higher by a hydrogen-like estimate, so near that a negative U isn't shown.", "Counting from the valence-band top, the study from r²SCAN+rVV10's energies, in the same gap, has (+1/−1) at 1.54 eV.", "At a charge of +1, it has 1 S at 1.34 Å, and one As atom has moved 1.0 Å away from it. At a charge of −1, it has 1 As at 1.54 Å, and one S atom has moved 0.8 Å away from it.", "The level (+1/−1) lies so near the conduction-band bottom that the charge −1 may not be stable.", "The remaining notes are on the crystal's structure and ground state.", "An estimate puts this formula's other structure higher. It rests on a stored DFT result in our DFT code's r²SCAN, shifted by a fit to the scale of our DFT code's r²SCAN+rVV10. Only the shift depends on a structure that a learned potential relaxed."]}, "run_times": {"this_property": ["Our DFT code, r²SCAN single point, 2 runs (20 atoms): 17 s (20 k-points) and 25 s (84 k-points) on 4 vCPUs (AMD EPYC).", "Our DFT code, r²SCAN single point with band energies (20 atoms, 20 k-points, bands at 68 k-points): 10 s on 16 vCPUs (AMD EPYC).", "Our DFT code, r²SCAN single point with band energies, 3 runs (20 atoms, 20 k-points): from 14 s (bands at 7 k-points) to 28 s (bands at 18 k-points) on 4 vCPUs (AMD EPYC), summing to 58 s.", "Our DFT code, HSE06 single point with band energies (20 atoms, 32 k-points, bands at 3 k-points): 3.2 min on 32 vCPUs (Intel Xeon).", "Our DFT code, r²SCAN single point with band energies (20 atoms, 48 k-points, bands at 4 k-points): 23 s on 4 vCPUs (Intel Xeon).", "Our DFT code, r²SCAN DFPT Γ-point phonons, permittivity and Born charges with their ground state (20 atoms, 60 k-points, further k-points of its own for the field's response): 4.6 min on 16 vCPUs (Intel Xeon).", "pydefect, finite-size charge corrections, 13 runs: 2 to 4 s each on 4 vCPUs, summing to 35 s.", "Its runs, timed or not, include those on the perfect crystal, and the semilocal search for the defect's structures."]}}